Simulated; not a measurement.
{"formula": "KBr", "space_group": "Fm-3m", "property": "the optical frequencies, with the atoms that move in each", "method": {"name": "lattice dynamics at Γ, starting from the crystal as relaxed in r²SCAN", "program": "our DFT code", "run_in": "r²SCAN", "as_run": ["Our DFT code calculated the vibrations at Γ by perturbation theory in r²SCAN, for the relaxed crystal."], "in_general": "The harmonic frequencies at the zone centre of the primitive cell are calculated in the ground state's own method and magnetic order, for a metal or an insulator. They leave out the longitudinal shift, anharmonicity and the rest of the zone, so they can't show that a crystal is stable. Against 15 or more crystals' measurements, r²SCAN's and HSE06's highest frequency was typically 2 or 3% off, more if soft. Our DFT code gives the force constants, or VASP the forces on displaced atoms, from which our own scripts take them. The scripts impose the crystal's symmetry and the acoustic sum rule, and find the modes."}, "notes": ["Our DFT code calculated the vibrations at Γ by perturbation theory in r²SCAN, for the relaxed crystal."], "structure": {"cell": {"a": 6.609}, "sites": [["K", "4a", 0, 0, 0], ["Br", "4b", 0.5, 0.5, 0.5]], "relaxed_in": "r²SCAN", "starting_structure": "a measured one from the Crystallography Open Database"}, "values": {"lowest_optical_vibration_at_Γ_in_cm⁻¹": 116, "highest_vibration_at_Γ_without_the_longitudinal_shift_in_cm⁻¹": 116}, "notes_on_the_results": {"notes": ["Optical vibrations at Γ in cm⁻¹: 116 (×3). Its kinetic energy is 67% K and 33% Br. In a polar crystal these are the transverse frequencies.", "Each element's frequency in cm⁻¹, if one of its atoms moved in every primitive cell, all in step, with the other atoms held, as a root mean square over sites and directions: K 95 and Br 66. The root mean square of all the frequencies at Γ, with the three acoustic ones as zero, is 82 cm⁻¹."]}, "run_times": {"this_calculation": ["Our DFT code, r²SCAN DFPT Γ-point phonons with their ground state (2 atoms, 5×5×5 k-mesh): 5 s on 4 vCPUs (Intel Xeon)."]}}